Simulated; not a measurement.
{"formula": "Cu3SbS4", "space_group": "I-42m", "property": "electron–phonon coupling and superconductivity", "method": {"name": "Harmonic phonons and their coupling to the electrons by linear response in PBEsol, with spin–orbit coupling, and then the isotropic Eliashberg equations, with an assumed μ* of 0.13, the conventional value (arXiv:cond-mat/9604124), which we take at the phonons' root mean square energy", "program": "dft", "known_error": "In our tests on 11 heavy superconductors it gave 0.4 to 3.4 times the measured transition temperatures, and typically 0.8 times."}, "notes": ["The mesh of phonons stands for a supercell 15 Å wide. The electrons' smearing of 0.4 eV, with which the phonons were calculated, can hide a weak charge-density wave. For the sums over the Fermi surface, the phonons and their coupling were interpolated onto a much denser mesh.", "A transition temperature of zero means that none was found down to 0.1 K.", "It's in PBEsol since the DFT code's linear response in r²SCAN doesn't take spin–orbit coupling.", "The remaining notes are on the crystal's structure and ground state.", "r²SCAN puts Cu's and Ag's filled d levels too high, so such a compound's gap is typically 0.6 to 1.1 eV too narrow, and can close."], "caution": "Some of these results are doubtful; see the notes after them.", "structure": {"cell": {"a": 5.373, "c": 10.735}, "sites": [["Cu", "2a", 0, 0, 0], ["Cu", "4d", 0, 0.5, 0.25], ["Sb", "2b", 0, 0, 0.5], ["S", "8i", 0.2383, 0.2383, 0.1317]], "relaxed_in": "r²SCAN", "starting_structure": "a measured one from the Crystallography Open Database"}, "values": {"electron_phonon_coupling_lambda": 0.25, "lambda_by_the_element_that_moves": {"Cu": 0.1, "Sb": 0.04, "S": 0.11}, "three_lowest_branches_share_of_lambda_percent": 18, "most_strongly_coupled_share_of_the_zone_that_gives_half_of_lambda_percent": 27, "superconducting_temperature_K": 0.0, "superconducting_temperature_at_other_mu_star_K": {"0.10": 0, "0.16": 0}, "superconducting_temperature_anisotropic_K": 0.0, "sommerfeld_coefficient_with_phonon_enhancement_mJ_per_K2_per_mol_of_formula_units": 5.8, "states_of_both_spins_at_fermi_level_per_eV_per_atom": 0.24, "plasma_energy_eV": 1.8, "root_mean_square_fermi_speed_1e6_m_per_s": 0.32, "coupling_weighted_logarithmic_mean_phonon_energy_meV": 15, "coupling_weighted_root_mean_square_phonon_energy_meV": 22, "lambda_times_mean_square_phonon_energy_meV2": 120, "phonon_energy_below_which_half_of_lambda_lies_meV": 12, "highest_phonon_energy_meV": 40}, "ground_state": {"method": "r²SCAN", "program": "dft", "energy_above_hull_meV_per_atom": 15, "magnetic_order": "none"}, "notes_on_the_results": {"notes": ["The values aren't for the structure given, but for the one to which it relaxes again in PBEsol without spin–orbit coupling, where its volume is 2.2% smaller.", "With an eighth of the points on the mesh for the Fermi surface, λ comes out 1% lower. The full mesh's density of states is within 3% of the converged one. The phonons' own mesh wasn't refined. At q = (0.5, 0, 0.5) in the reciprocal axes of the cell that is given, where a distortion would double the primitive cell, the phonons are merely interpolated, so an instability there could be missed."]}, "run_times": {"this_property": ["PBEsol single point, 2 runs (8 atoms): 5 s (75 k-points) and 13 s (600 k-points) on 4 vCPUs (AMD EPYC).", "PBEsol relaxation (8 atoms, 245 k-points, 5 steps): 16 s on 4 vCPUs (AMD EPYC).", "PBEsol+SOC DFPT electron–phonon coupling with its ground state, Boltzmann resistivity and Eliashberg equations (8 atoms, 128 k-points, 16-point q-mesh, 3,456-point fine k- and q-mesh): 9.8 h on 60 vCPUs (Intel Xeon).", "Together these used 587 vCPU-hours."]}}